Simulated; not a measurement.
{"formula": "La2Pt2O7", "space_group": "Fd-3m", "property": "refractive index and optical absorption", "method": {"name": "r²SCAN by independent particles, moved to HSE06's gap, without excitons, local fields, phonons or spin–orbit coupling", "program": "dft", "known_error": "In our tests on 54 crystals with direct gaps over 1.2 eV, it missed the refractive index measured below the gap by 3% on average, while Abbe numbers were about a quarter too high, and absorption near the edge was often only half the measured."}, "notes": ["If p, d or f levels of Pt form a band edge, spin–orbit coupling mixes them, which can brighten a weak or forbidden transition, though not one that parity forbids. r²SCAN misplaces the f levels of La, so the transitions from or to them are unreliable.", "If this gap lies between the filled and the empty d levels of Pt, excitations within that shell can absorb light far below it.", "The onsets share the error of HSE06's gap. We have no test on such crystals, and in our tests on nine compounds of Pd, Pt or Ir without moments, none an oxide, fluoride or chloride, HSE06 missed the measured gap by 0.3 eV on average, either way.", "The remaining notes are on the crystal's structure and ground state.", "In our tests on compounds of Rh, Ir, Pd, Pt or Au with oxygen or a halogen, the gap in r²SCAN was typically 30 to 50% narrower than HSE06's, which may itself be too wide."], "caution": "Some of these results are doubtful; see the notes after them.", "structure": {"origin_choice": 2, "cell": {"a": 10.541}, "sites": [["La", "16c", 0, 0, 0], ["Pt", "16d", 0.5, 0.5, 0.5], ["O", "8a", 0.125, 0.125, 0.125], ["O", "48f", 0.4188, 0.125, 0.125]], "relaxed_in": "r²SCAN", "starting_structure": "a calculated one from the Materials Project"}, "values": {"refractive_index_at_long_wavelengths": 2.43, "electronic_permittivity": 5.92, "refractive_index_at_589_nm": 2.56, "abbe_number": null, "onset_of_direct_absorption_at_1_per_μm_eV": 3.01, "onset_above_band_gap_eV": 0.5, "onset_of_direct_absorption_at_10_per_μm_eV": 3.86, "direct_absorption_at_589_nm_per_μm": 0, "efficiency_of_an_ideal_solar_cell_0.5_μm_thick_by_direct_absorption_percent": 3.8}, "ground_state": {"method": "r²SCAN", "program": "dft", "energy_above_hull_meV_per_atom": 1, "magnetic_order": "none"}, "notes_on_the_results": {"notes": ["Every transition is moved up by 1.32 eV, which makes the least direct gap 2.92 eV, as in HSE06. The band gap in HSE06 is 2.50 eV, and without phonons nothing is absorbed between the two.", "The transition across r²SCAN's least direct gap, at Γ, is forbidden or nearly so: its Kane energy 2|p|²/m is under 0.01 eV. The first transition at that point whose mean Kane energy is 1 eV or more lies 2.09 eV higher.", "Up to 10 eV, the mean ε₂, smoothed, has peaks of 8.4 at 4.5 eV and 6.2 at 6.2 eV.", "The index rises by 0.1139 from 656 to 486 nm, for an Abbe number of 13.7, which doesn't count, since with phonons the crystal would absorb some of that light across its indirect gap.", "Sunlight (AM1.5G) offers 6.2 mA/cm² above the band gap of 2.50 eV, of which a film 500 nm thick on a mirror, with no reflection at its front, absorbs 1.9 by direct transitions. With only the radiative loss of a perfect absorber with that gap, a film's efficiency would be 3.8%. With so indirect a gap a real film also absorbs with a phonon's help, as silicon does, and could be far more efficient.", "Spin–orbit coupling, which is left out, narrows the least direct gap by 0.32 eV, and may move the onsets by as much. A solar cell's efficiency could be far from this one."]}, "run_times": {"this_property": ["HSE06 single point (22 atoms, 4×4×4 k-mesh): 26 s on 16 vCPUs (AMD EPYC).", "r²SCAN single point with independent-particle optics, 2 runs (22 atoms, 4×4×4 k-mesh): 17 s (1 k-point for the optics, 100 empty bands) and 4.7 min (132 empty bands) on 4 vCPUs (AMD EPYC).", "Together these used 27 vCPU-minutes."]}}